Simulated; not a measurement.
{"formula": "V2O5", "space_group": "Pnma", "property": "point defect", "of": {"defect": "V vacancy", "site_is_one_of": [["V", "4c", 0.079, 0.25, 0.1822], ["V", "4c", 0.3211, 0.25, 0.8452]]}, "method": {"name": "r²SCAN+rVV10 supercell at one k-point, searched from several starting structures in PBEsol, corrected for its size, and set against HSE06's band edges", "program": "VASP 6.6.1, with our DFT code for the band edges and the permittivity, and pydefect 0.10.1 for the correction"}, "notes": ["Charges from +1 to −5 were calculated, in a supercell of 56 atoms whose images lie 9.6 Å apart. There, at one mean-value k-point, away from Γ, VASP relaxed 31 defect structures with PBEsol, and then, with r²SCAN+rVV10, the best at each charge that the defect held. A relaxation stops, often at its first step in the second functional, once it is predicted to gain under 4 meV more in the first or 8 meV in the second, and that gain is counted. One that runs out of steps may have up to 50 meV left. The size correction (after Kumagai and Oba) uses a static permittivity of 4.6 to 10.2 by axis.", "The remaining notes are on the crystal's structure and ground state.", "A crystal with this formula and space group has been made, but this one began from another, predicted structure, and needn't have the same arrangement of atoms.", "In our tests on thirteen oxides of pentavalent V, the gap in r²SCAN was from 13% narrower than the measured one to 30% wider, and more often wider."], "caution": "Some of these results are doubtful; see the notes after them.", "values": {"stable_charges": null, "transition_levels": null, "formation_energy_with_fermi_level_at_valence_band_top_eV": null, "formation_energy_with_fermi_level_in_mid_gap_eV": null}, "structure": {"cell": {"a": 9.038, "b": 5.846, "c": 7.62}, "sites": [["V", "4c", 0.079, 0.25, 0.1822], ["V", "4c", 0.3211, 0.25, 0.8452], ["O", "4c", 0.192, 0.25, 0.7076], ["O", "4c", 0.2435, 0.25, 1.0592], ["O", "4c", 0.4378, 0.25, 0.4423], ["O", "8d", 0.0757, 0.4958, 0.316]], "relaxed_in": "r²SCAN+rVV10", "starting_structure": "a calculated one from the Materials Project"}, "ground_state": {"method": "r²SCAN+rVV10", "program": "our DFT code", "energy_above_hull_meV_per_atom": 55, "magnetic_order": "none"}, "notes_on_the_results": {"notes": ["The band edges are HSE06's, by our DFT code, 4.1 eV apart. Aligned by the mean electrostatic potential, HSE06's valence-band top lies 0.66 eV below r²SCAN+rVV10's, and its conduction-band bottom 0.56 eV above r²SCAN+rVV10's, whose gap is 2.85 eV with the supercell's settings. Unless it is said below, a deep level stays put while those edges move, so its depth changes by that edge's shift.", "The defect's levels aren't settled, since at a charge of +1, −1, −3 and −5 the whole cell rearranged. Started from the same rearrangement, the perfect supercell gains nothing that matters in PBEsol, so the rearrangement is the defect's own, and reaches too far for this cell.", "The study goes on without counting those runs of the defect, so none of the numbers below is settled. That leaves no calculated state at a charge of −5, though one there may be stable. It may lie far lower, so any formation energy below may be far too high, and any charge beyond those that were calculated is a guess. As the Fermi level rises through the gap, the defect's charge goes from +1 to 0, then −1, then −2. (+1/0) lies 0.93 eV above the valence-band top and 3.13 eV below the conduction-band bottom. (0/−1) lies 2.44 eV above the valence-band top and 1.62 eV below the conduction-band bottom. (−1/−2) lies 3.46 eV above the valence-band top and 0.61 eV below the conduction-band bottom.", "At a charge of −2, with one unpaired electron and 63% of the atoms' spin on one O, one O atom nearby moves 2.6 Å, into the empty site, and then has 1 O at 1.34 Å. At a charge of −1, one O atom nearby moves 2.5 Å, into the empty site, and then has 2 O at 1.44 Å. At a charge of 0, with one unpaired electron and 84% of the atoms' spin on three O and one V, one O atom nearby moves 1.9 Å, into the empty site, and then has 2 O at 1.40 Å. At a charge of +1, one O atom nearby moves 1.9 Å, into the empty site, and then has 3 O at 1.43 to 1.49 Å, while one other O atom moves 1.0 Å towards the site.", "Formation energy, not settled: 3.69 eV with the Fermi level in mid-gap (2.76 eV at the valence-band top and 1.46 eV at the conduction-band bottom), with a chemical potential, counted from the element at 0 K, of −8.01 eV for V, in equilibrium with solid V₃O₇ from the Materials Project. By these energies the crystal can't form from O₂ at 1000 K and 1 bar (−1.10 eV for O), so the growth that needs the least of that gas is taken, whether or not it is the best.", "At a charge of −1 the defect can capture a hole from the valence-band top, which frees 2.44 eV. Its luminescence isn't settled, since its levels aren't, so these numbers are only for information. The atoms then move, by 4.7 amu^½ Å in mass-weighted distance, and give 0.82 eV to phonons, so the emission peaks at 1.62 eV. Of that relaxation, 0.18 eV is the correction for the cell's size, mostly for the ions' polarisation beyond it. The motion and its forces are only those within the cell. By the forces that set off that motion, the phonons' mean energy is 67 meV, and so the Huang–Rhys factor is 12. That makes the band 0.55 eV wide at half its height in the cold, and 0.60 eV at 300 K. The two states' parabolas cross 0.79 eV up, which is the classical barrier to capture without light. Any error in HSE06's gap passes into these energies.", "At a charge of +1, −1, −3 and −5 at least one starting structure didn't settle, or rearranged the whole cell, and is left out. It didn't settle on every site, so a lower one may have been missed. At a charge of −3 or above, the vacancy's holes can bond the anions around it in many ways. So further starting structures brought those anions together, or moved one towards the empty site. The most promising new structures, if any, were also relaxed in r²SCAN+rVV10, and count where it finds them clearly lower. A still lower one isn't ruled out. Not every starting structure settled in the search for a distortion that traps a hole at a charge of −3, so a lower state at a charge of −2 may have been missed.", "These further numbers aren't settled. States at a charge of +1, −1, −3 and −5 aren't counted, since the whole cell rearranged. If they are counted, then by r²SCAN+rVV10's own states, at +1, 0, −1, −2, −3 and −5, (+1/−1) lies 2.01 eV below the conduction-band bottom, (−1/−3) lies 0.86 eV below the conduction-band bottom and (−3/−5) lies 0.19 eV below the conduction-band bottom. The formation energy in mid-gap is then 3.02 eV, under the conditions of growth that favour the defect most.", "At a charge of +1 it has in effect become O on V's site beside a vacancy of O. No barrier to that change was calculated, so a plain vacancy may persist, with other levels. Only the nearest neighbours are listed, so longer bonds may be left out.", "The remaining notes are on the crystal's structure and ground state.", "The crystal's relaxation moved far from the starting structure.", "The crystal lies 55 meV per atom above another structure of this formula, one from our own calculations in space group P4/n.", "Another structure of this formula, a measured one (COD 2020756) in space group Pmmn, lies 42 meV per atom below the crystal."], "on_the_method": {"known_error": "This sort of defect wasn't checked systematically, but donors' levels deeper than 0.1 eV were 0.4 eV from measured ones on average, and anion vacancies' 0.6 eV; formation energies were 0.5 eV off for Schottky and Frenkel pairs, nearly all in halides, and a like calculation of neutral oxygen vacancies was 0.8 eV off."}}, "run_times": {"this_property": ["Our DFT code, r²SCAN single point (28 atoms, 24 k-points): 10 s on 4 vCPUs (AMD EPYC).", "Our DFT code, r²SCAN single point (28 atoms, 96 k-points): 10 s on 16 vCPUs (AMD EPYC).", "Our DFT code, r²SCAN single point with band energies, 3 runs (28 atoms, 24 k-points): from 8 s (bands at 30 k-points) to 10 s (bands at 22 k-points) on 16 vCPUs (AMD EPYC), summing to 28 s.", "Our DFT code, HSE06 single point with band energies (28 atoms, 36 k-points, bands at 2 k-points): 2.7 min on 16 vCPUs (Intel Xeon).", "Our DFT code, r²SCAN single point with band energies (28 atoms, 54 k-points, bands at 4 k-points): 24 s on 4 vCPUs (Intel Xeon).", "Our DFT code, r²SCAN DFPT Γ-point phonons, permittivity and Born charges with their ground state (28 atoms, 24 k-points, further k-points of its own for the field's response): 55 s on 16 vCPUs (Intel Xeon).", "pydefect, finite-size charge corrections, 42 runs: 1 to 3 s each on 4 vCPUs, summing to 91 s.", "Its runs, timed or not, include those on the perfect crystal, and any on an element, but not those behind its hull of competing phases."]}}